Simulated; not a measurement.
{"formula": "Y3Ga5O12", "space_group": "Ia-3d", "property": "the gap in a hybrid whose share of exact exchange follows the crystal's screening", "method": {"name": "a dielectric-dependent hybrid, starting from the crystal as relaxed in r²SCAN", "program": "dft", "run_in": "DD-r²SCANH with spin–orbit coupling", "in_general": "DD-r²SCANH is r²SCAN with a share 1/ε∞ of exact exchange at every range. Elements beyond Ni bring spin–orbit coupling, except beside some lanthanides. Zero-point motion, narrowing wide gaps by up to 1 eV, is omitted. Allowing for both, over 39 solids (Riemelmoser et al., 2026, Nat. Commun. 17, 8323) its mean error was 0.1 eV for gaps under 4.5 eV and 0.4 above. HSE06 rivals it only below 2 eV. The DFT code gives the permittivity and the levels, and our own scripts find the band edges among them.", "caveats": ["This hybrid has no fitted number, but its authors chose r²SCAN as its base by agreement with measured band gaps, and this crystal may have been among those compared."]}, "notes": ["The DFT code calculated the crystal as relaxed in r²SCAN, with no atom moved, in the dielectric-dependent hybrid DD-r²SCANH, which here is r²SCAN with 26.1% exact exchange at every range.", "That share is the inverse of the electronic permittivity, which by perturbation theory in r²SCAN is 3.84."], "structure": {"cell": {"a": 12.282}, "sites": [["Y", "24c", 0.125, 0, 0.25], ["Ga", "16a", 0, 0, 0], ["Ga", "24d", 0.375, 0, 0.25], ["O", "96h", 0.0276, 0.0552, 0.6499]], "relaxed_in": "r²SCAN", "starting_structure": "a measured one from the Crystallography Open Database"}, "values": {"band_gap_by_DD-r²SCANH_in_eV": 6.59, "excess_of_the_least_direct_gap_over_the_band_gap_by_DD-r²SCANH_in_eV": 0, "electronic_permittivity_by_r²SCAN": 3.84}, "notes_on_the_results": {"notes": ["Band gap in DD-r²SCANH, with spin–orbit coupling: 6.59 eV, direct, at Γ. Without the coupling the band gap is 6.60 eV."]}, "run_times": {"this_calculation": ["r²SCAN DFPT permittivity and Born charges with their ground state (80 atoms, 3×3×3 k-mesh): 5.3 min on 16 vCPUs (AMD EPYC).", "r²SCAN-based global hybrid single point with band energies (80 atoms, 2×2×2 k-mesh, bands at 1 k-point): 5.0 min on 32 vCPUs (AMD EPYC).", "r²SCAN+SOC single point with band energies (80 atoms, 2×2×2 k-mesh, with a search for the band edges over many further k-points): 1.8 h on 16 vCPUs (Intel Xeon).", "r²SCAN-based global hybrid+SOC single point (80 atoms, 2×2×2 k-mesh): 76 min on 32 vCPUs (AMD EPYC).", "Together these used 73 vCPU-hours."]}}